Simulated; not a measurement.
{"film": "amorphous In–Ga–Zn oxide (In:Ga:Zn = 4:1:1)", "defect": "one added O", "series": "Added O atoms in amorphous In–Ga–Zn oxide (In:Ga:Zn = 4:1:1), from site to site", "method": "Plane-wave PAW DFT in our DFT code, at the one k-point (¼, ¼, ¼) and at the film's own fixed lattice. r²SCAN found the structures, with the middle of a smooth cutoff at 330 eV in the searches and then at 540 eV. HSE06, DD-PBE0 and HISS are single points at those structures, at 510 eV. DD-PBE0 has 1/ε∞ = 0.257 of exact exchange, by the film's calculated ε∞, and HISS is a double range-separated hybrid. An even number of electrons was relaxed without spin, and then tested for a lower magnetic state in r²SCAN, but in the hybrids only at a peroxide's saddles with a narrow gap. \"HSE06, relaxed\" is no single point, but has each structure converged again in HSE06. At each charge DFT relaxed starting structures about the site. Where a first round of those gave a form of the wanted sort, with an even number of electrons, a learned potential proposed more. The lowest form of that sort was taken, which needn't be the lowest in the cell. Where hops were searched, it then settled, step by step, into any lower minimum that it reaches with its charge kept, either over less than 0.2 eV or, if that minimum is no hop away, by a way no higher than its lowest hop. The film wasn't annealed about it. At −2 the added O is an oxide ion like the rest, and is taken to be the one that is left over when all O are matched to the perfect film's sites by the least movement. At 0 two O are bonded, as a peroxide. The first starts lay within about 3.5 Å of the chosen O, and were followed wherever they relaxed to. The charge −1, which has one hole within 4.2 Å of the added O, was searched from their forms. A single hole counts as trapped if two atoms have at least 0.45 of its spin in r²SCAN, by Hirshfeld's moments. r²SCAN tends to spread a hole, and to distort the film too little about it. It may find none where a hybrid would, and the hybrids' single points may bind one too weakly. That, or a missed form, would make the correlation energy U too low. So a hole was also relaxed in HSE06 directly, with the metals pushed back from one O near the defect, and the spin set there. It began from r²SCAN's lowest minimum, or from the form with no hole, and r²SCAN's starts may include its result. In \"HSE06, relaxed\", levels and comparisons between sites take the lower of the two forms, unless that hole went over 4.2 Å away. Where it's over 0.1 eV the lower, those comparisons leave out the other methods' values that involve this charge, as a film's means always do. They leave out those values in every method where HSE06's hole didn't stay at the defect, and r²SCAN's lies over 0.2 eV above one that spread or went elsewhere. A formation energy has the Fermi level at the same method's conduction edge, counts O from ½O₂ at rest, and has Kumagai and Oba's correction for a charge's images. A level (q/q′) is the Fermi level at which those charges' lowest forms tie. Unless they say otherwise, levels are counted from the same method's conduction edge in the perfect cell, with its atoms at rest, so a positive one is in the band. The valence edge is that cell's highest filled level, and a level under it means that the holes would rather be in the band. Two charges' forms may lie at different places, and what is calculated from both then includes the energy of that move. The edges are from a 2×2×2 mesh through Γ. Electrons that spread over more than a quarter of the atoms are the band's, and give no value. Atoms' charges and spins, lengths and harmonic wavenumbers are r²SCAN's, the last with all but the defect's own atoms held. A free energy adds the ideal gases, those atoms' modes and an O₂'s spin states, less the chosen O's three modes for each O of the film that those atoms include or replace, and no other change in the film's vibrations or edges. To see whether the glass itself had relaxed, each of r²SCAN's forms was undone and relaxed, which can miss a gain. A form one hop away wasn't, and may include one. It's the end of a hop that was recorded, and others may end lower. In, Ga and Zn count as bonded to O, F or N within 2.65, 2.35 and 2.5 Å, and to Cl within 0.35 more. Two anions are bonded within 2.1 Å, or 2.3 with Cl. A metal's count of O leaves out an added O₂. Its bond to O is broken or made if it passes that length by 0.15 Å on both sides. Coordinates are in Å from the middle of the defect's anions, or from the O that has most of a lone hole, as are a form's distances to the chosen site and to other forms. The film's change leaves out any atom that is added or taken out, with its bonds.", "film's_making": "The film is modelled by 7 cubic, periodic and stoichiometric cells of 174 atoms, with no surface and no hydrogen of their own. A learned potential cooled each from a melt, at 10 K/ps from 1,900 to 700 K, at no pressure. 1 more of this film's cells was dropped for beginning to crystallise. r²SCAN relaxed the cells to zero pressure, though a cube keeps a shear stress of about 1 GPa, and aged them: it put a vacancy (neutral, and +2) or a proton at each O, or a hydride beside each metal atom, relaxed, undid that and relaxed again, and kept any form that was over 0.04 eV lower with no O–O or metal–metal bond. A wider search can still find lower ones. A sputtered or ALD film isn't made so, and its structure may differ.", "known_errors": "At 30 sites of ten such defects in three compositions, r²SCAN's search was repeated with up to twice the starts and other random shakes. Of their 55 forms, 51 kept their energy within 0.05 eV. The other four differed by 0.3 to 0.5 eV (20 to 35% of r²SCAN's mean gap), two each way, so a search can miss a lower form. In cells four times as large, relaxed again in r²SCAN at the lower cutoff and with no new search, 55 formation energies moved by 0.13 eV, and 39 levels by 0.12 (root mean squares; both about 9% of that gap). Those of charged added O, of two holes and of two trapped electrons moved by up to 0.5. At the same structures, 16 r²SCAN levels differed in VASP by 0.04 eV, and 47 formation energies by 0.08 (root mean squares; 3 and 6% of that gap). From each method's conduction edge, 27 two-electron levels of added O, and of N, F or Cl in an O's place, lay on average 0.60 eV higher in r²SCAN than in the RPA with G₀W₀'s edge, and 0.42 higher in HSE06 (20 and 14% of G₀W₀'s gap). DD-PBE0's and HISS's differed from the RPA's by 2 and 4% of it (root mean squares).", "lab_check": "No energy or level of this defect in an amorphous film was compared with a measurement, so those and their trends with composition are unchecked. We found no sound measured energy of a peroxide of In, Ga or Zn. In crystals, the enthalpies of making Li₂O₂, SrO₂ and BaO₂ from their metals' oxides and O₂ were compared with measured ones, at 298 K and with r²SCAN's harmonic modes. HSE06's were too high by 0.29 eV for each added O (a root mean square; 49% of their size), which misses our bar of 0.2 eV, DD-PBE0's by 49%, HISS's by 41% and r²SCAN's by 27%. HSE06's changes between metals were off by 17% of the measured changes, within our bar of 50%. HSE06's gap of amorphous InGaZnO₄ is 21% under measured ones, and DD-PBE0's and HISS's are 8 to 9% over.", "cell": {"atoms": "In48 Ga12 Zn12 O102", "side_Å": 13.18, "film's_density_g/cm³": 6.37}, "site": "cell 3, site 84, an O that was chosen at random, apart from its cell's others", "cell's_gap_eV": {"r²SCAN": 1.34, "HSE06": 2.36, "DD-PBE0": 3.12, "HISS": 3.26, "HSE06, relaxed": 2.43}, "calculated_static_permittivity_in_the_correction": 14.0, "charges": [{"charge": "0", "starting_structures": "42", "it_is": "a peroxide ion", "bonds": ["O–O at 1.507 Å"], "its_anions": [{"atom": "O", "its_metals_(and_how_many_O_each_has)": "In at 2.16 Å (5 O), In at 2.18 Å (6 O)", "Bader_charge_e": -0.74}, {"atom": "O", "its_metals_(and_how_many_O_each_has)": "Zn at 2.07 Å (4 O), In at 2.32 Å (6 O), In at 2.40 Å (6 O)", "Bader_charge_e": -0.72}], "from_the_chosen_site_Å": 2.92, "film's_change": {"furthest_move": "In by 0.47 Å", "bonds_broken": "4 In–O", "bonds_made": "2 In–O"}, "atoms_within_3.5_Å_xyz": "O 0.55 -0.51 0.10; O -0.55 0.51 -0.10; In -0.52 -0.66 2.00; Zn -0.05 2.25 0.90; In 1.77 -0.76 -1.65; O -1.79 -1.95 0.38; In -2.43 -0.38 -1.13; O 0.59 1.14 2.41; O -1.01 -1.32 -2.37; In 2.63 0.98 1.41; O 3.12 0.57 -0.68; O 1.74 2.75 0.37; In -0.47 -3.14 -0.81; O 1.26 0.72 -2.96; O -1.81 2.86 0.61; In 2.03 2.25 -1.68; O 0.68 -2.23 2.58", "its_own_atoms'_wavenumbers_cm⁻¹": [843, 492, 452, 226, 206, 197], "formation_energy_eV": {"r²SCAN": 0.58, "HSE06": 0.73, "DD-PBE0": 0.71, "HISS": 0.54, "HSE06, relaxed": 0.72}, "to_add_for_a_free_energy_eV": {"against": "0.2 bar of O₂"}}, {"charge": "−1", "starting_structures": "9, of which 3 shared their charge with a band, or had no bond to hold it, 3 trapped their charge on other atoms and 2 spread the hole over many atoms", "its_anions": [{"atom": "O", "its_metals_(and_how_many_O_each_has)": "In at 2.08 Å (5 O), In at 2.12 Å (6 O), In at 2.29 Å (6 O)", "Bader_charge_e": -1.09, "spin": 0.39}], "atoms_with_at_least_0.1_of_the_hole's_spin": [{"atom": "O", "its_metals_(and_how_many_O_each_has)": "Zn at 2.01 Å (4 O), In at 2.15 Å (6 O), In at 2.19 Å (6 O)", "Bader_charge_e": -1.0, "spin": 0.51, "is_the_defect's_own_atom": false}, {"atom": "O", "its_metals_(and_how_many_O_each_has)": "In at 2.08 Å (5 O), In at 2.12 Å (6 O), In at 2.29 Å (6 O)", "Bader_charge_e": -1.09, "spin": 0.39, "from_the_first_Å": 2.38, "is_the_defect's_own_atom": true}], "from_the_chosen_site_Å": 3.57, "film's_change": {"furthest_move": "O by 0.80 Å", "move_over_0.5_Å": "1 O", "bonds_broken": "4 In–O"}, "atoms_within_3.5_Å_xyz": "O 0.00 0.00 0.00; In 0.67 -0.05 -1.97; In -1.59 0.03 1.40; In 1.44 1.51 0.92; O -1.97 1.30 -0.30; O 2.12 1.35 -1.15; O -0.49 1.89 2.08; O -0.53 -1.49 2.44; O 2.17 -0.16 2.08; O 0.15 -2.04 -2.31; O -2.88 -1.33 -0.08; In -1.56 -2.50 -1.23; Zn -1.19 2.95 0.54; Ga 1.28 -1.63 2.65; O 0.61 3.43 0.00", "formation_energy_eV": {"r²SCAN": 0.02, "HSE06": 0.23, "DD-PBE0": -0.11, "HISS": -0.3, "HSE06, relaxed": 0.2}, "of_which_the_images'_correction_in_r²SCAN_eV": 0.1, "the_hole_as_it_relaxed_in_HSE06_directly,_with_that_method's_lengths_and_spins": {"its_anions": [{"atom": "O", "its_metals_(and_how_many_O_each_has)": "In at 2.07 Å (5 O), In at 2.12 Å (6 O), In at 2.36 Å (6 O)", "spin": 0.52}], "atoms_with_at_least_0.1_of_the_hole's_spin": [{"atom": "O", "its_metals_(and_how_many_O_each_has)": "In at 2.07 Å (5 O), In at 2.12 Å (6 O), In at 2.36 Å (6 O)", "spin": 0.52, "is_the_defect's_own_atom": true}, {"atom": "O", "its_metals_(and_how_many_O_each_has)": "Zn at 2.00 Å (4 O), In at 2.12 Å (6 O), In at 2.18 Å (6 O)", "spin": 0.43, "from_the_first_Å": 2.31, "is_the_defect's_own_atom": false}], "from_the_chosen_site_Å": 3.18, "from_the_other_charges'_forms_Å": {"0": 1.5, "−2": 0.7}, "film's_change": {"furthest_move": "O by 0.68 Å", "move_over_0.5_Å": "1 O", "bonds_broken": "3 In–O"}, "formation_energy_eV": {"HSE06, relaxed": 0.25}}}, {"charge": "−2", "starting_structures": "39", "it_is": "an oxide ion", "its_anions": [{"atom": "O", "its_metals_(and_how_many_O_each_has)": "In at 2.05 Å (5 O), In at 2.08 Å (6 O), In at 2.18 Å (6 O)", "Bader_charge_e": -1.31}], "from_the_chosen_site_Å": 3.54, "film's_change": {"furthest_move": "O by 1.55 Å", "move_over_0.5_Å": "2 O and 1 In", "bonds_broken": "5 In–O", "bonds_made": "1 In–O and 1 Ga–O"}, "atoms_within_3.5_Å_xyz": "O 0.00 0.00 0.00; In 0.73 -0.18 -1.91; In -1.58 -0.07 1.36; In 1.46 1.33 0.93; O 2.20 1.24 -1.14; O -0.43 1.80 2.11; O -2.57 1.41 0.11; O -0.53 -1.59 2.48; Zn -1.13 2.77 0.53; O 2.23 -0.32 2.09; O 0.18 -2.15 -2.30; O -2.85 -1.43 -0.07; In -1.52 -2.59 -1.20; O 0.68 3.30 0.00; Ga 1.29 -1.76 2.67; O -2.08 -0.63 -2.70", "its_own_atoms'_wavenumbers_cm⁻¹": [650, 401, 205], "formation_energy_eV": {"r²SCAN": -1.0, "HSE06": -1.11, "DD-PBE0": -1.78, "HISS": -2.17, "HSE06, relaxed": -1.18}, "of_which_the_images'_correction_in_r²SCAN_eV": 0.38, "to_add_for_a_free_energy_eV": {"against": "0.2 bar of O₂", "100 °C": 0.38}}], "between_the_charges'_forms_in_r²SCAN_Å": {"0 and −1": 1.4, "0 and −2": 1.3, "−1 and −2": 0.1}, "levels_from_the_conduction_edge_eV": {"(0/−2)": {"r²SCAN": -0.79, "HSE06": -0.92, "DD-PBE0": -1.25, "HISS": -1.36, "HSE06, relaxed": -0.95}, "(0/−1)": {"r²SCAN": -0.56, "HSE06": -0.49, "DD-PBE0": -0.82, "HISS": -0.84, "HSE06, relaxed": -0.53}, "(−1/−2)": {"r²SCAN": -1.02, "HSE06": -1.34, "DD-PBE0": -1.68, "HISS": -1.87, "HSE06, relaxed": -1.37}}, "those_levels_over_the_valence_edge_eV": {"(0/−2)": {"r²SCAN": 0.55, "HSE06": 1.45, "DD-PBE0": 1.87, "HISS": 1.9, "HSE06, relaxed": 1.48}, "(0/−1)": {"r²SCAN": 0.78, "HSE06": 1.87, "DD-PBE0": 2.3, "HISS": 2.42, "HSE06, relaxed": 1.9}, "(−1/−2)": {"r²SCAN": 0.32, "HSE06": 1.02, "DD-PBE0": 1.44, "HISS": 1.39, "HSE06, relaxed": 1.05}}, "correlation_energy_U,_the_second_electron's_level_less_the_first's_eV": {"r²SCAN": -0.46, "HSE06": -0.84, "DD-PBE0": -0.86, "HISS": -1.03, "HSE06, relaxed": -0.85}, "stablest_of_these_charges_at_the_conduction_edge,_before_any_hop": {"r²SCAN": "−2", "HSE06": "−2", "DD-PBE0": "−2", "HISS": "−2", "HSE06, relaxed": "−2"}, "those_methods_agree_on_it": true, "note_on_the_runs": "A run of rough relaxations has up to four, with the time of all and the steps of the longest.", "run_times": ["rough r²SCAN relaxations of a search, in our DFT code, 34 runs (174 to 175 atoms): 126 to 1,988 s each on 4 vCPUs (AMD EPYC, Intel Xeon).", "relaxations with a learned potential, and not DFT, 2 runs (175 atoms): 8 s each on one shared H100.", "r²SCAN relaxation and single point, in our DFT code, 4 runs (174 to 175 atoms): 200 to 383 s each on 8 vCPUs (AMD EPYC).", "single points in HSE06, DD-PBE0, HISS, with the search for lower states, in our DFT code, 3 runs (175 atoms): 43 to 157 s each on one H100.", "HSE06 relaxation and single point, in our DFT code, 4 runs (175 atoms): 31 to 82 s each on one H100.", "r²SCAN force constants by finite differences, in our DFT code, 3 runs (174 to 175 atoms): 225 to 417 s each on 8 vCPUs (AMD EPYC).", "the molecule O₂ in each method, in our DFT code (2 atoms): 58 s on one H200.", "rough r²SCAN relaxations of a search, in our DFT code (174 atoms): 46 s on 8 vCPUs (AMD EPYC).", "single points in HSE06, DD-PBE0, HISS, with the search for lower states, in our DFT code (174 atoms): 44 s on one H200.", "HSE06 relaxation and single point, in our DFT code (174 atoms): 23 s on one H200.", "single points in r²SCAN, HSE06, DD-PBE0, HISS, with the search for lower states, in our DFT code (174 atoms): 149 s on one H200.", "single points in HSE06, with the search for lower states, in our DFT code (174 atoms): 43 s on one H200."]}